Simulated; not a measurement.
{"material": "amorphous LaAlO₃", "nominal_atomic_percent": {"Al": 20.0, "La": 20.0, "O": 60.0}, "how_its_cells_were_made": "The learned potential PET-MAD-S 1.6 cooled 6 melts of about 100 atoms (starting temperature 3300 to 4000 K) at 72 to 88 K/ps, with its pressure corrected to DFT's, to 45% of their starting temperature, and then to 300 K in a few ps. VASP, in r²SCAN+rVV10 without spin, then relaxed each glass's atoms and volume at 0 K. Springs kept the hot anions from pairing. So fast a quench leaves more disorder than a real glass has, and the composition may really crystallise or unmix.", "cell": "Number 4 of 6. One cell's values scatter about the glass's.", "atoms_in_the_cell": {"Al": 20, "La": 20, "O": 60}, "structure": {"method": "A learned potential's quench, last relaxed in r²SCAN+rVV10 by our DFT code.", "cubic_cell_side_angstrom": 11.207, "positions_angstrom": {"Al": [[10.52, 1.51, 1.41], [6.27, 10.21, 6.24], [0.2, 7.79, 7.5], [3.15, 2.28, 3.24], [7.89, 10.72, 1.29], [7.88, 9.02, 10.07], [9.63, 6.11, 4.85], [7.67, 2.16, 0.48], [0.87, 7.64, 2.26], [8.27, 3.48, 6.22], [1.75, 0.1, 2.09], [3.21, 9.03, 0.8], [10.1, 3.7, 10.47], [9.29, 6.41, 9.6], [7.27, 3.78, 9.4], [4.47, 6.9, 5.61], [2.71, 4.01, 5.4], [9.01, 7.97, 1.46], [1.55, 6.95, 5.42], [0.93, 10.56, 7.72]], "La": [[6.55, 1.38, 3.6], [5.86, 6.69, 10.93], [7.43, 7.06, 7.09], [4.85, 3.13, 0.58], [6.96, 4.9, 3.22], [1.74, 5.97, 10.59], [6.01, 8.64, 3.1], [5.44, 0.07, 10.14], [1.67, 2.12, 10.21], [4.01, 4.62, 8.31], [3.87, 8.6, 8.24], [9.71, 9.63, 4.71], [11.14, 4.44, 7.47], [9.2, 0.93, 7.98], [4.05, 1.25, 6.8], [2.7, 9.87, 4.63], [0.39, 1.53, 5.07], [10.99, 9.83, 10.62], [11.15, 4.35, 2.76], [3.46, 5.72, 2.61]], "O": [[6.72, 2.07, 10.15], [0.36, 8.39, 5.84], [10.51, 2.76, 9.08], [0.16, 5.77, 4.95], [10.57, 2.03, 3.05], [1.3, 6.44, 7.32], [3.14, 8.04, 6.01], [5.43, 5.22, 1.43], [2.16, 3.68, 3.72], [10.86, 11.02, 6.56], [7.65, 10.37, 3.06], [5.84, 8.54, 5.78], [9.21, 5.23, 3.39], [2.99, 5.73, 5.22], [11.01, 3.04, 0.6], [6.69, 8.23, 9.06], [0.52, 0.32, 9.11], [0.95, 8.97, 8.55], [7.89, 5.54, 9.08], [8.93, 10.23, 9.42], [5.67, 4.48, 9.89], [7.62, 3.05, 7.8], [2.59, 1.63, 1.72], [7.46, 7.32, 1.99], [5.27, 11.12, 5.08], [5.15, 6.33, 7.12], [8.76, 7.62, 5.09], [7.24, 3.14, 4.87], [8.97, 0.99, 0.78], [6.9, 9.62, 0.19], [8.91, 7.64, 10.82], [8.82, 5.18, 6.17], [0.81, 10.77, 3.53], [5.45, 10.65, 7.8], [9.8, 2.57, 6.23], [3.77, 6.76, 9.65], [1.92, 7.7, 3.67], [1.48, 8.47, 0.76], [2.48, 10.73, 6.96], [7.98, 10.6, 6.19], [3.13, 10.18, 2.14], [10.57, 5.37, 10.15], [9.33, 9.66, 1.13], [4.31, 7.78, 1.39], [4.73, 2.92, 3.04], [3.83, 1.82, 9.35], [7.23, 3.07, 1.9], [9.87, 7.27, 8.17], [2.83, 1.19, 4.58], [1.8, 4.17, 9.1], [6.48, 0.76, 1.16], [5.25, 6.59, 4.05], [8.43, 3.62, 10.82], [0.52, 0.34, 0.83], [4.15, 3.46, 6.24], [1.21, 6.0, 1.71], [1.48, 3.21, 6.34], [10.37, 7.71, 2.53], [3.68, 9.71, 10.45], [2.95, 4.35, 0.44]]}}, "density": {"method": "The volume that VASP's r²SCAN+rVV10 gave after the learned potential's quench.", "known_error": "It was 4% from the measured density (root mean square) in 45 oxide glasses and dense films.", "g_per_cm3": 5.05}, "thermal_conductivity": {"method": "Calculated by the harmonic theory of Allen and Feldman, in r²SCAN+rVV10 without spin, by our plane-wave PAW DFT code. That relaxed the cell's atoms again at its volume, to 0.003 eV/Å, and found its force constants by perturbation theory, at 500 eV and Γ. They were interpolated to 4×4×4 wavevectors, with the long-ranged forces of the Born charges. A mode's diffusivity sums its couplings to the others by the heat flux, and we gave that sum's delta function a Gaussian's standard deviation of 1.1 meV, which is four spacings of the lower half of the modes. The modes have Bose–Einstein statistics, and the structure is frozen at every temperature. Anharmonicity, the long free paths of sound waves, any electrons' heat and a film's interfaces are left out.", "known_error": "It usually reads low, and it failed its check on films. For about 55 bulk oxide glasses at room temperature, it gave a median 0.8 of the measured value, and 0.65 to 1.1 for eight in ten. About a quarter of those were measured as diffusivities, which we multiplied by our own heat capacities. For 19 oxide and nitride films the median was 0.8 too, but that range was 0.5 to 1.6, and it predicted the changes between one laboratory's films no better than assuming none. In–Zn and In–Ga–Zn oxides read 0.45 to 0.75, and no oxide of Hf or Zr could be checked. Other temperatures are nearly unchecked, and the cold values can be much lower still, as Si₃N₄'s was at 100 K.", "cautions": ["Some of these results are doubtful; see the notes after them."], "at_300_k_w_per_m_k": 0.771, "along_x_y_and_z_at_300_k_w_per_m_k": [0.699, 0.857, 0.756], "by_temperature_w_per_m_k": {"100 K": 0.384, "150 K": 0.534, "200 K": 0.642, "250 K": 0.717, "300 K": 0.771, "400 K": 0.837, "500 K": 0.875, "600 K": 0.897}, "notes_on_the_results": {"cautions": ["In this cell, some interpolated modes away from Γ are imaginary, and are left out."]}}, "dielectric_response": {"method": "Perturbation theory in r²SCAN+rVV10 by our DFT code, on a shifted 2×2×2 mesh, with the ions' part from the harmonic modes at Γ. One soft mode can dominate that part in a cell.", "known_error": "These weren't themselves checked against measurements. In 356 oxide cells both constants were a median 2% above those of a method in VASP, whose static constant erred by about 25% against measured oxides. That one was 1.6 to 1.8 times too high for five of nine films with much La or Zr, and only 0.4 to 0.6 of the four highest measured constants, those of Nb₂O₅, SrTa₂O₆, LaLuO₃ and a bismuth borate.", "electronic_dielectric_constant": 3.6, "static_dielectric_constant": 19.6, "mean_born_charges_e": {"Al": 2.69, "La": 3.99, "O": -2.23}}, "run_times": ["r²SCAN+rVV10 relaxation, perturbation theory with a field and Allen–Feldman sums in our DFT code (100 atoms): 426 s on 16 vCPUs (AMD EPYC)."]}